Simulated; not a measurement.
{"formula": "Mg5Ag2In", "space_group": "I4/mcm", "property": "plasma frequency and Fermi velocity", "method": {"name": "r²SCAN", "program": "The DFT code and BoltzTraP2 26.3.1", "known_error": "In our tests on 28 metals, its plasma frequencies missed the measured ones by 13% in the median and were mostly too high, most of all in the magnets Fe and FeSn, at 1.7 and 2.6 times the measured."}, "notes": ["BoltzTraP2 interpolated the bands from 8395 irreducible k-points. The sums over the Fermi surface are at 300 K, without spin–orbit coupling. The plasma frequency is Drude's, unscreened. All electrons are taken to have one mean free path λ, which isn't calculated. Correlations that make electrons heavier are left out."], "structure": {"cell": {"a": 7.337, "c": 12.493}, "sites": [["Mg", "4c", 0, 0, 0], ["Mg", "16l", 0.1586, 0.6586, 0.1468], ["Ag", "8h", 0.3639, 0.8639, 0], ["In", "4a", 0, 0, 0.25]], "relaxed_in": "r²SCAN", "starting_structure": "a calculated one from the Alexandria database"}, "values": {"plasma_frequency_eV": 5.02, "rms_fermi_velocity_1e5_m_per_s": 8.23, "resistivity_times_mean_free_path_1e-16_ohm_m2": 17.2, "lowest_plasma_frequency_eV": 5.02, "highest_plasma_frequency_eV": 5.03, "resistivity_times_mean_free_path_along_best_axis_1e-16_ohm_m2": 17.1, "resistivity_times_mean_free_path_along_worst_axis_1e-16_ohm_m2": 17.3}, "ground_state": {"method": "r²SCAN", "program": "dft", "energy_above_hull_meV_per_atom": 49, "magnetic_order": "none"}, "notes_on_the_results": {"notes": ["The plasma frequency is 5.02 eV in the ab plane and 5.03 along c, with a root mean square of 5.02. On their own k-mesh, these sums have 0.30 states per eV and atom at the Fermi level.", "The resistivity times λ is 17.3 × 10⁻¹⁶ Ω m² in the ab plane and 17.1 along c, with a harmonic mean of 17.2."]}, "run_times": {"this_property": ["r²SCAN single point with band energies, 23 runs (16 atoms, 128 k-points): from 7 s (bands at 30 k-points) to 1.9 min (bands at 1,049 k-points) on 16 vCPUs, summing to 18 min.", "BoltzTraP2, band interpolation and Boltzmann transport, 6 runs (16 atoms): from 7 s (8 bands, 30 irreducible k-points) to 85 s (9 bands, 2,730 irreducible k-points) on 4 vCPUs (AMD EPYC), summing to 2.4 min.", "BoltzTraP2, band interpolation and Boltzmann transport (16 atoms, 9 bands, 8,395 irreducible k-points): 5.8 min on 32 vCPUs (AMD EPYC).", "Together these used 8.1 vCPU-hours."]}}